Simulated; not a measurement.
{"formula": "KAgMgBr4", "space_group": "P2_1/m", "property": "refractive index and optical absorption", "method": {"name": "r²SCAN+rVV10 by independent particles, moved to HSE06's gap, without excitons, local fields, phonons or spin–orbit coupling", "program": "dft", "known_error": "In our tests on 54 crystals with direct gaps over 1.2 eV, it missed the refractive index measured below the gap by 3% on average, while Abbe numbers were about a quarter too high, and absorption near the edge was often only half the measured."}, "notes": ["The onsets rest on HSE06's gap, which is too narrow in such halides, and leave out excitons, which lower a real edge and so take back part of that error. In our tests on five, that gap lay from 1.5 eV under the measured edge of absorption to 0.3 above it.", "The remaining notes are on the crystal's structure and ground state.", "r²SCAN+rVV10 puts Cu's and Ag's filled d levels too high, so such a compound's gap is typically 1 to 2 eV too narrow, and can close."], "caution": "The crystal's structure or ground state is in some doubt; see the notes after the results.", "structure": {"cell": {"a": 6.748, "b": 7.374, "c": 8.616, "beta": 103.96}, "sites": [["K", "2e", 0.2191, 0.25, 0.053], ["Ag", "2e", 0.2526, 0.25, 0.5973], ["Mg", "2e", 0.7772, 0.25, 0.6656], ["Br", "2e", 0.5132, 0.25, 0.4097], ["Br", "2e", 0.6039, 0.25, 0.8896], ["Br", "4f", 0.0304, -0.0042, 0.7235]], "relaxed_in": "r²SCAN+rVV10", "starting_structure": "a calculated one from the Alexandria database"}, "values": {"refractive_index_at_long_wavelengths": 1.8, "electronic_permittivity": 3.23, "refractive_index_at_589_nm": 1.83, "refractive_index_at_589_nm_by_polarisation": {"along b": 1.81, "at 42° from c": 1.82, "at 28° from a": 1.86}, "birefringence_at_long_wavelengths": 0.044, "birefringence_at_589_nm": 0.045, "abbe_number": 32, "onset_of_direct_absorption_at_1_per_μm_eV": 4.46, "onset_above_band_gap_eV": 0.25, "onset_of_direct_absorption_at_10_per_μm_eV": 5.35, "direct_absorption_at_589_nm_per_μm": 0, "efficiency_of_an_ideal_solar_cell_0.5_μm_thick_by_direct_absorption_percent": 0.0}, "ground_state": {"method": "r²SCAN+rVV10", "program": "dft", "energy_above_hull_meV_per_atom": 77, "magnetic_order": "none"}, "notes_on_the_results": {"notes": ["Every transition is moved up by 0.76 eV, which makes the least direct gap 4.24 eV, as in HSE06. The band gap in HSE06 is 4.21 eV, and without phonons nothing is absorbed between the two.", "The transition across r²SCAN+rVV10's least direct gap, at Γ, is forbidden or nearly so: its Kane energy 2|p|²/m is under 0.01 eV. The first transition at that point whose mean Kane energy is 1 eV or more lies 0.13 eV higher.", "Some polarisation reaches 1 per μm at 4.38 eV, and at 4.88 eV all of them do, a spread of 0.49 eV. The first polarisation lies along b and the last at 27° from a, 90° apart.", "Up to 11 eV, the mean ε₂, smoothed by 0.1 eV, has peaks of 1.0 at 5.6 eV, 5.4 at 8.0 eV and 5.0 at 9.1 eV.", "The remaining notes are on the crystal's structure and ground state.", "The crystal's relaxation moved far from the starting structure."]}, "run_times": {"this_property": ["HSE06 single point with band energies (14 atoms, 18 k-points, bands at 6 k-points): 26 s on 16 vCPUs (Intel Xeon).", "r²SCAN+rVV10 single point with independent-particle optics (14 atoms, 40 k-points, 140 bands, k·p interpolation between the k-points): 3.0 min on 4 vCPUs (Intel Xeon).", "r²SCAN+rVV10 single point with independent-particle optics (14 atoms, 40 k-points, 1 k-point for the optics, 31 empty bands): 72 s on 4 vCPUs (Intel Xeon).", "Together these used 24 vCPU-minutes."]}}